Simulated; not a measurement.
{"formula": "BaSr2F6", "space_group": "I4/mmm", "property": "point defect", "of": {"defect": "Li on Sr's site"}, "method": {"name": "DD-RSH-CAM supercell at one k-point, with the atoms held where r²SCAN left them after a search in PBEsol, and corrected for its size", "program": "VASP 6.6.1, with our DFT code for the band gap and the permittivities, and pydefect 0.10.1 for the correction", "known_error": "Four deep acceptors' levels were 0.4 to 1.2 eV deeper than measured."}, "notes": ["VASP then ran DD-RSH-CAM on four of the defect's structures and on the perfect cell, with the atoms held. Those are the states that were stable in r²SCAN or might become so, and the hybrid hasn't tested any other charge. The valence-band top is the perfect cell's highest level, moved by r²SCAN's step from its k-point to the true top, and the gap of 12.5 eV is DD-RSH-CAM's by our DFT code. DD-RSH-CAM's share of exact exchange falls from 100% at short range to 45% at long range, which is the inverse of the crystal's electronic permittivity, and is half way between at 0.3 Å.", "This Li has no valence electron left to give once the defect's charge is −1, so at +1 the further holes are on the host's atoms. Only the nearest neighbours are listed, so longer bonds may be left out.", "The remaining notes are on the crystal's structure and ground state.", "The gap of a halide in r²SCAN is typically 25 to 35% too narrow, by our tests."], "caution": "Some of these results are doubtful; see the notes after them.", "structure": {"cell": {"a": 4.177, "c": 17.895}, "sites": [["Ba", "2a", 0, 0, 0], ["Sr", "4e", 0, 0, 0.3295], ["F", "4d", 0, 0.5, 0.25], ["F", "8g", 0, 0.5, 0.0904]], "relaxed_in": "r²SCAN", "starting_structure": "a calculated one from the Alexandria database"}, "values": {"host_band_gap_eV": 12.49, "stable_charges": [1, 0, -1], "further_charges_may_be_stable": true, "transition_levels": [{"charges": "+1/0", "above_valence_band_eV": 2.06, "below_conduction_band_eV": 10.42}, {"charges": "0/-1", "above_valence_band_eV": 3.96, "below_conduction_band_eV": 8.53}]}, "ground_state": {"method": "r²SCAN", "program": "our DFT code", "energy_above_hull_meV_per_atom": 14, "magnetic_order": "none"}, "notes_on_the_results": {"notes": ["Charges from +3 to −1 were calculated, in a supercell of 81 atoms whose images lie 12.5 Å apart. There, at one mean-value k-point, away from Γ, VASP relaxed 18 defect structures with PBEsol, and then, with r²SCAN, the best at each charge that the defect held. A relaxation stops, often at its first step in the second functional, once it is predicted to gain under 4 meV more in the first or 8 meV in the second, and that gain is counted. One that runs out of steps may have up to 50 meV left. The size correction (after Kumagai and Oba) uses a static permittivity of 7.1.", "As the Fermi level rises through the gap, the defect's charge goes from +1 to 0, then −1. (+1/0) lies 2.06 eV above the valence-band top and 10.42 eV below the conduction-band bottom. (0/−1) lies 3.96 eV above the valence-band top and 8.53 eV below the conduction-band bottom.", "Counting from the valence-band top, the study from r²SCAN's energies, in HSE06's gap of 8.7 eV, has (0/−1) at 2.75 eV. That puts (0/−1) 5.91 eV below HSE06's conduction-band bottom. That study's energy at a charge of 0 isn't plain r²SCAN's, whose self-interaction tends to spread a carrier. The trapped hole's energy is taken from its orbital, as calculated in the same structure without that carrier.", "At a charge of −1, it has 4 F at 2.01 to 2.05 Å, where Sr had 8 F at 2.53 Å (of which 4 F are now 3.52 to 3.61 Å away), and lies 1.1 Å off the site. At a charge of 0, with one unpaired electron and 72% of the atoms' spin on one F, it has 5 F at 2.04 to 2.70 Å, where Sr had 8 F at 2.53 Å (of which 3 F are now 3.15 to 3.53 Å away), and lies 0.9 Å off the site. At a charge of +1, it has 5 F at 1.89 to 2.67 Å, where Sr had 8 F at 2.53 Å (of which 3 F are now 2.76 to 3.18 Å away), and lies 0.7 Å off the site, and one F atom has moved 1.7 Å off its site, and two F have formed a bond of 1.62 Å.", "At a charge of +1, DD-RSH-CAM leaves a force of 3.6 eV/Å, net of any in the perfect cell, on an atom, so that state might gain up to some tenths of an eV by relaxing. With self-interaction taken out, the study in r²SCAN traps a hole 2.75 eV from the valence-band top, at a charge of 0. Methods can differ by half an eV or more on such a carrier, even on one structure.", "No starting structure put a second hole into the first one's distortion, so a state with two may lie lower than any here, which would deepen its level or add one.", "In the study in r²SCAN, the last hole at a charge of +1 is bound hardly more deeply, if at all, than one that traps itself in the perfect crystal, which gains 1.76 eV with its self-interaction avoided. So it may belong or pass to the host, and that charge may not be stable. In our tests on seven alkali halides, DD-RSH-CAM's gap was within 0.45 eV of the measured one in five, and 0.8 and 1.3 eV too wide in the two fluorides. So this gap may be too wide, and levels may lie nearer one edge or both than is given."]}, "run_times": {"this_property": ["Our DFT code, r²SCAN DFPT permittivity and Born charges with their ground state (9 atoms, 64 k-points, further k-points of its own for the field's response): 15 s on 4 vCPUs (AMD EPYC).", "Our DFT code, RPA@r²SCAN dielectric matrix at one q-point with its ground state (9 atoms, 9 k-points, 651 empty bands, 150 eV screening cutoff): 9 s on 16 vCPUs (AMD EPYC).", "Our DFT code, DD-RSH-CAM single point (9 atoms, 75 k-points): 23 s on 16 vCPUs (Intel Xeon).", "Our DFT code, DD-RSH-CAM's screened stand-in single point with band energies (9 atoms, 75 k-points, bands at 4 k-points): 43 s on 16 vCPUs (Intel Xeon).", "Our DFT code, r²SCAN single point (9 atoms, 64 k-points): 6 s on 4 vCPUs (AMD EPYC).", "Our DFT code, HSE06 single point with band energies (9 atoms, 75 k-points, bands at 4 k-points): 39 s on 16 vCPUs (AMD EPYC).", "Our DFT code, r²SCAN single point with band energies (9 atoms, 147 k-points, bands at 4 k-points): 7 s on 4 vCPUs (AMD EPYC).", "Our DFT code, r²SCAN DFPT Γ-point phonons, permittivity and Born charges with their ground state (9 atoms, 64 k-points, further k-points of its own for the field's response): 15 s on 16 vCPUs (AMD EPYC).", "pydefect, finite-size charge corrections, 28 runs: 2 to 4 s each on 4 vCPUs, summing to 61 s.", "Its runs, timed or not, include those on the perfect crystal, and the semilocal search for the defect's structures."]}}